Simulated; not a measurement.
{"material": "amorphous Zr₂Al₂O₇", "defect": "Ge in place of Al", "method": "These results are calculated by density functional theory, in the hybrid HSE06 unless a key names another functional. The film is modelled by 6 periodic cells, with no surface, which were chosen from 8 for a low energy and a wide gap. First the learned potential PET-MAD-S 1.6 quenched them from the melt at about 60 K/ps, with springs to keep hot anions from pairing. r²SCAN then aged each by keeping whichever of over 100 local disturbances lowered it, and r²SCAN+rVV10 relaxed it to zero stress. Plain r²SCAN then relaxed its atoms once more. Each site is a random Al atom of a cell. The film only relaxes about the defect, and isn't melted or annealed with it, so an impurity that was there during growth may be bonded otherwise. Our plane-wave PAW DFT code relaxed each charge at fixed volume and spin, first in r²SCAN (500 eV) from distorted starts and from the neighbouring charges' structures, and then in HSE06 (450 eV) from the best of those, at Γ. Spin–orbit coupling and zero-point motion are left out. Charged cells have Kumagai and Oba's correction, and vertical levels that of Gake et al., both in our own code, with the film's dielectric constants from perturbation theory in r²SCAN, at Γ in one to three of its cells.", "known_error": "In our tests, mostly on vacancies, H and main-group guests in oxides and nitrides, a site's thermodynamic level in HSE06 moved by 0.05 eV in VASP at the same structures (root mean square), by 0.2 in a cell four times as large, and by 0.2 with 60% more starts, which moved a mean of six sites by 0.1. Most hardly moved, and a few by 1 eV or more. Those starts moved HSE06's vertical levels by 0.4 eV, and formation energies in both HSE06 and r²SCAN by 0.2, apart from two sites in Si₃N₄. Where we compared them, HSE06's gaps of such cells lay from about 1.5 eV under measured ones (SiO₂ and AlN) to about 1 over (Nb₂O₅), so whether a level near an edge is in a real film's gap isn't settled.", "check_against_measurements": "In HSE06, eleven vertical levels in amorphous oxides were 0.9 eV from measured absorption, photoemission and detrapping energies (root mean square), which misses our bar of 0.6, though an absorption also has the attraction that these leave out. The error in a change was 1.2 eV, against 2.1 for predicting none. HSE06's thermodynamic levels in two silicate glasses failed against redox potentials in melts: under 80% of pairs were in order, and changes were worse than predicting none. A melt compensates each charge and these cells don't, and the errors follow the defect's charge, by about 1 eV for each unit.", "definitions": "A level is the Fermi level at which two relaxed charges are equal in energy, whatever barrier lies between them. A vertical level keeps the atoms of its first charge, and has no attraction between electron and hole. Each method's edges are its own highest filled and lowest empty levels of the same cell with nothing added. They can be tail states, and they and the film's own traps can lie on the miscoordinated atoms that a fast quench leaves. U is the level at which a charge gains an electron less that at which it loses one. It is given only at sites where every carrier is on or beside the defect, and the spin on the Ge changes in both steps with no bond between anions made or broken, so its mean needn't be the difference of the mean levels. A carrier counts as spread if under about half of it lies in a sphere of 15 atoms' volume. So small a cell can't hold a shallow, hydrogen-like state. A state with no unpaired electron is spin-restricted. Each method has its own state of each charge, which is the lowest that it found, except that one with a spread carrier has to be 0.7 eV lower to count, and one with a carrier trapped elsewhere 0.5 eV. Charges that weren't tried can be lower, as the film itself can trap further carriers. A bond is any contact within 0.45 Å of the covalent radii's sum that no third atom bridges at over 80°. Formation energies have the Fermi level at the method's own valence edge, and exchange atoms with Ge and fcc Al. They leave out what the glass itself gained, where undoing the defect shows a gain. If the Ge held all the change, its formal valence would be the charge plus 3. An atom's spin or share is that in its Voronoi cell.", "charges_tried": ["+1", "0", "−1"], "site": "4 of 6", "place_angstrom": [4.23, 2.61, 1.33], "bonds_of_the_Al_that_was_there_in_r2scan": "O at 1.74, O at 1.75, O at 1.79, O at 1.80 Å", "the_host_cells_atoms_by_number_of_bonds_in_r2scan": {"Al": {"4": 10, "5": 8, "6": 2}, "O": {"2": 2, "3": 54, "4": 13, "5": 1}, "Zr": {"5": 1, "6": 8, "7": 10, "8": 1}}, "structure_before_relaxing_made_from_the_r2scan_host": {"lattice_angstrom": [[10.825, 0.363, -0.146], [0.36, 10.8, 0.11], [-0.147, 0.114, 10.931]], "positions_angstrom": {"Al1": [8.62, 1.6, 8.9], "Al2": [7.58, 10.21, 0.3], "Al3": [9.9, 3.07, 6.56], "Al4": [7.28, 7.01, 9.49], "Al5": [2.55, 7.29, 1.94], "Al6": [7.4, 5.77, 1.21], "Al7": [0.47, 0.32, 7.69], "Al8": [0.63, 0.97, 4.49], "Al9": [3.41, 1.1, 4.15], "Al10": [5.43, 6.5, 3.53], "Al11": [4.3, 4.5, 7.26], "Al12": [2.96, 9.18, 3.81], "Al13": [6.0, 3.12, 3.83], "Al14": [-0.04, 1.85, 0.77], "Al15": [7.26, 8.46, 2.86], "Al16": [5.66, 9.37, 5.38], "Al17": [8.4, 4.58, 8.65], "Al18": [2.14, 2.72, 6.81], "Al19": [8.94, 8.15, 7.1], "O20": [10.21, 2.54, 4.97], "O21": [6.53, 9.32, 1.5], "O22": [3.67, 8.76, 9.24], "O23": [0.43, 10.71, 1.55], "O24": [4.21, 10.71, 0.08], "O25": [4.81, 0.51, 8.17], "O26": [4.79, 2.16, 4.75], "O27": [2.15, 1.82, 5.27], "O28": [8.53, 4.0, 7.0], "O29": [3.69, 6.69, 3.3], "O30": [4.61, 6.11, 6.29], "O31": [0.76, 6.1, 5.64], "O32": [2.18, 10.78, 3.63], "O33": [6.29, 4.76, 0.22], "O34": [-0.23, 4.74, 3.29], "O35": [3.4, 4.2, 1.33], "O36": [8.05, 9.9, 3.7], "O37": [4.32, 10.17, 4.61], "O38": [8.63, 4.89, 4.64], "O39": [10.26, 11.22, 3.91], "O40": [4.17, 5.38, 8.77], "O41": [3.5, 7.03, 0.4], "O42": [6.34, 9.62, 10.0], "O43": [1.32, 6.0, 1.52], "O44": [7.97, 8.26, 8.53], "O45": [9.11, 2.29, 1.45], "O46": [7.23, 1.41, 7.67], "O47": [8.36, 7.0, 5.92], "O48": [5.66, 8.69, 7.03], "O49": [9.15, 9.68, 1.04], "O50": [2.59, 8.17, 5.22], "O51": [3.8, 2.76, 7.63], "O52": [1.46, 5.86, 9.66], "O53": [1.82, 1.6, 0.18], "O54": [6.36, 6.85, 2.08], "O55": [3.65, 8.99, 2.11], "O56": [10.57, 7.65, 7.48], "O57": [10.7, 8.15, 10.39], "O58": [1.82, 1.35, 8.07], "O59": [0.53, 3.49, 7.22], "O60": [8.59, 10.71, 9.57], "O61": [8.31, 6.47, 10.85], "O62": [1.35, 8.34, 2.83], "O63": [5.57, 7.18, 9.95], "O64": [4.28, 2.88, 10.47], "O65": [8.04, 4.44, 2.07], "O66": [5.87, 3.84, 6.74], "O67": [10.41, 8.63, 4.76], "O68": [6.79, 1.08, 0.3], "O69": [8.05, 3.19, 9.64], "O70": [8.78, 9.86, 6.69], "O71": [3.44, 1.49, 2.39], "O72": [2.33, 7.25, 7.62], "O73": [7.53, 2.31, 4.31], "O74": [1.0, 10.54, 6.13], "O75": [5.95, 4.93, 4.22], "O76": [0.12, 3.72, 0.63], "O77": [2.59, 4.58, 6.71], "O78": [10.08, 1.5, 10.01], "O79": [9.78, 1.59, 7.48], "O80": [2.48, 4.45, 4.0], "O81": [8.9, 7.62, 2.83], "O82": [6.11, 8.03, 4.27], "O83": [0.55, 2.24, 2.78], "O84": [1.88, 9.37, 0.04], "O85": [9.94, 5.39, 8.88], "O86": [7.17, 5.76, 8.25], "O87": [0.75, 9.53, 8.53], "O88": [5.77, 2.88, 2.13], "O89": [6.55, 10.82, 5.9], "Zr90": [4.49, 7.41, 8.03], "Zr91": [0.79, 5.48, 7.75], "Zr92": [1.76, 7.99, 9.61], "Zr93": [8.18, 0.37, 4.97], "Zr94": [7.35, 2.85, 0.66], "Zr95": [2.52, 10.81, 1.46], "Zr96": [4.41, 5.19, -0.19], "Zr97": [9.41, 3.4, 3.21], "Zr98": [10.46, 10.26, 10.58], "Zr99": [5.48, 1.82, 6.74], "Zr100": [9.79, 6.57, 4.32], "Zr101": [1.53, 4.06, 2.33], "Zr102": [7.21, 5.27, 6.0], "Zr103": [2.76, 5.99, 5.14], "Zr104": [10.26, 9.55, 2.82], "Zr105": [10.56, 6.12, 10.76], "Zr106": [4.77, 8.91, 11.19], "Zr107": [3.39, 1.39, 9.45], "Zr108": [0.95, 8.51, 6.37], "Zr109": [7.04, 10.16, 8.16], "Ge110": [4.23, 2.61, 1.33]}}, "gap_in_hse06_ev": 5.17, "gap_in_r2scan_ev": 4.0, "levels": [{"charges": "+1/0", "above_valence_edge_in_hse06_ev": 4.52, "below_conduction_edge_in_hse06_ev": 0.65, "above_valence_edge_in_r2scan_ev": 3.68}, {"charges": "0/−1", "above_valence_edge_in_hse06_ev": 3.02, "below_conduction_edge_in_hse06_ev": 2.15, "above_valence_edge_in_r2scan_ev": 2.2}, {"charges": "+1/−1", "above_valence_edge_in_hse06_ev": 3.77, "below_conduction_edge_in_hse06_ev": 1.4, "above_valence_edge_in_r2scan_ev": 2.94}], "vertical_levels": [{"from_charge": "0", "to_charge": "+1", "above_valence_edge_in_hse06_ev": 1.95, "below_conduction_edge_in_hse06_ev": 3.22}, {"from_charge": "0", "to_charge": "−1", "above_valence_edge_in_hse06_ev": 5.01, "below_conduction_edge_in_hse06_ev": 0.16}, {"from_charge": "−1", "to_charge": "0", "above_valence_edge_in_hse06_ev": 0.65, "below_conduction_edge_in_hse06_ev": 4.52}], "u_by_charge_in_hse06_ev": {"0": -1.5}, "states_in_hse06": [{"charge": "+1", "unpaired_electrons": 0, "lowest_of_the_charges_tried_at_fermi_levels": "below 3.77 eV", "formation_energy_in_r2scan_ev": 1.71, "correction_included_in_hse06_ev": 0.16, "bonds_of_the_added_Ge": "O at 1.74, O at 1.75, O at 1.75, O at 1.78 Å", "other_minima": [{"uncorrected_energy_over_this_in_hse06_ev": 0.12, "unpaired_electrons": 0}], "unpaired_electrons_tried_in_either_method": [0], "starts": {"HSE06": 2, "r²SCAN": 9}, "largest_force_ev_per_angstrom": 0.038, "relaxed_positions_of_atoms_that_moved_over_0.15_angstrom": {"Al6": [7.55, 5.9, 1.48], "Al14": [0.05, 1.92, 0.6], "O20": [10.31, 2.66, 4.99], "O21": [6.6, 9.18, 1.49], "O33": [6.52, 4.71, 0.07], "O36": [8.21, 9.87, 3.7], "O39": [10.24, 11.41, 3.91], "O40": [4.21, 5.43, 8.92], "O45": [9.28, 2.43, 1.37], "O54": [5.86, 6.48, 1.76], "O62": [1.41, 8.53, 2.73], "O64": [4.39, 2.69, 10.53], "O65": [7.96, 4.36, 2.18], "O67": [10.4, 8.57, 4.54], "O68": [6.92, 1.07, 0.55], "O76": [0.27, 3.76, 0.58], "O81": [8.34, 7.13, 2.76], "O83": [0.63, 2.34, 2.88], "Zr96": [4.71, 5.4, -0.02], "Zr104": [10.36, 9.81, 2.79]}}, {"charge": "0", "unpaired_electrons": 1, "carriers": "on or beside the defect", "formation_energy_in_r2scan_ev": 5.4, "bonds_of_the_added_Ge": "O at 1.80, O at 1.81, O at 1.85, O at 2.19 Å", "atoms_with_most_spin": [{"atom": "Ge110", "spin": 0.44}, {"atom": "O64", "spin": 0.22, "from_the_added_atom_angstrom": 2.2, "bonds": "Zr at 2.01, Zr at 2.16, Ge at 2.19 Å"}], "unpaired_electrons_tried_in_either_method": [1], "starts": {"HSE06": 1, "r²SCAN": 19}, "largest_force_ev_per_angstrom": 0.022, "relaxed_positions_of_atoms_that_moved_over_0.15_angstrom": {"O64": [4.17, 3.18, 10.11], "Ge110": [4.28, 2.44, 1.27]}}, {"charge": "−1", "unpaired_electrons": 0, "carriers": "on or beside the defect", "lowest_of_the_charges_tried_at_fermi_levels": "above 3.77 eV", "formation_energy_in_r2scan_ev": 7.6, "correction_included_in_hse06_ev": -0.04, "bonds_of_the_added_Ge": "O at 1.83, O at 1.89, O at 1.94, Zr at 3.00 Å", "unpaired_electrons_tried_in_either_method": [0, 2], "starts": {"HSE06": 1, "r²SCAN": 22}, "largest_force_ev_per_angstrom": 0.05, "relaxed_positions_of_atoms_that_moved_over_0.15_angstrom": {"Al6": [7.59, 5.88, 1.12], "Al13": [6.22, 3.08, 3.95], "Al14": [0.11, 1.92, 0.44], "O20": [10.12, 2.61, 4.8], "O26": [4.8, 2.14, 4.58], "O33": [6.42, 4.71, 0.38], "O34": [-0.01, 4.81, 3.37], "O35": [3.59, 4.22, 1.38], "O38": [8.61, 4.93, 4.46], "O41": [3.64, 6.95, 0.49], "O44": [7.85, 8.28, 8.35], "O45": [9.37, 2.4, 1.18], "O48": [5.5, 8.66, 7.03], "O53": [1.85, 1.47, -0.01], "O54": [6.54, 6.76, 2.19], "O61": [8.25, 6.8, 10.73], "O65": [8.99, 4.94, 1.42], "O73": [7.25, 2.18, 5.16], "O76": [0.5, 3.7, 0.53], "O78": [10.19, 1.42, 9.79], "O79": [9.7, 1.58, 7.34], "O88": [7.48, 3.06, 2.73], "Zr94": [7.49, 2.8, 0.67], "Zr97": [9.55, 3.57, 2.96], "Zr99": [5.57, 1.84, 6.62], "Zr101": [1.69, 4.08, 2.33], "Zr105": [10.43, 6.06, 10.89], "Ge110": [4.6, 2.62, 1.45]}}]}